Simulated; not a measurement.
{"formula": "C9H6CrO3", "space_group": "P2_1/m", "property": "point defect", "of": {"defect": "O vacancy", "site": ["O", "4f", 0.4275, 0.0631, 0.2759]}, "method": {"name": "DD-RSH-CAM supercell at one k-point, with the atoms held where r²SCAN+rVV10 left them after a search in PBEsol, and corrected for its size", "program": "VASP 6.6.1, with our DFT code for the band gap and the permittivities, and pydefect 0.10.1 for the correction", "known_error": "Seven anion vacancies' levels were 0.2 eV from measured ones on average."}, "notes": ["Charges from +2 to −2 were calculated, in a supercell of 114 atoms whose images lie 9.4 Å apart. There, at one mean-value k-point, away from Γ, VASP relaxed eleven defect structures with PBEsol, and then, with r²SCAN+rVV10, the best at each charge that the defect held. A relaxation stops, often at its first step in the second functional, once it is predicted to gain under 4 meV more in the first or 8 meV in the second, and that gain is counted. One that runs out of steps may have up to 50 meV left. The size correction (after Kumagai and Oba) uses a static permittivity of 3.6 to 3.9 by axis. Of two sites it is on the one that is lowest at a charge of 0, by 0.00 eV in PBEsol. Its other charges were started only there, and on another site its levels may differ.", "The remaining notes are on the crystal's structure and ground state.", "In a crystal of molecules, the gap in r²SCAN+rVV10 was typically 35 to 45% narrower than by G₀W₀ in our tests."], "caution": "Some of these results are doubtful; see the notes after them.", "structure": {"cell": {"a": 5.878, "b": 10.782, "c": 6.422, "beta": 99.8}, "sites": [["Cr", "2e", 0.1669, 0.25, 0.4828], ["H", "4f", 0.1074, 0.0187, 0.7316], ["H", "4f", 0.2559, 0.6345, 0.3968], ["H", "4f", 0.4698, 0.1351, 0.8642], ["C", "2e", 0.944, 0.25, 0.2491], ["C", "4f", 0.099, 0.6843, 0.3358], ["C", "4f", 0.1053, 0.1192, 0.7369], ["C", "4f", 0.3115, 0.1851, 0.8108], ["C", "4f", 0.3252, 0.1347, 0.3592], ["O", "2e", 0.7957, 0.25, 0.1048], ["O", "4f", 0.4275, 0.0631, 0.2759]], "relaxed_in": "r²SCAN+rVV10", "starting_structure": "a measured one from the Crystallography Open Database"}, "values": {"stable_charges": null, "transition_levels": null}, "ground_state": {"method": "r²SCAN+rVV10", "program": "our DFT code", "energy_above_hull_meV_per_atom": 354, "magnetic_order": "none"}, "notes_on_the_results": {"notes": ["VASP then ran DD-RSH-CAM on five of the defect's structures and on the perfect cell, with the atoms held. Those are the states that were stable in r²SCAN or might become so, and the hybrid hasn't tested any other charge. The valence-band top is the perfect cell's highest level, moved by r²SCAN's step from its k-point to the true top, and the gap of 5.9 eV is DD-RSH-CAM's by our DFT code. DD-RSH-CAM's share of exact exchange falls from 100% at short range to 34% at long range, which is the inverse of the crystal's electronic permittivity, and is half way between at 0.4 Å. Where a band edge is made of d levels whose shell isn't full, DD-RSH-CAM's gap can be far too wide: by 1 to 3 eV in the monoxides from MnO to NiO (Liu et al., 2020, J. Phys.: Condens. Matter 32, 015502). In our tests it is 0.7 eV too wide in TiO₂, whose shell is empty, and in LiCoO₂, whose cobalt has no moment, it is 6.5 eV where HSE06 gives 4.2.", "Its levels in DD-RSH-CAM aren't settled, since not every run finished soundly.", "Counting from the valence-band top, the study from r²SCAN+rVV10's energies, in HSE06's gap of 4.2 eV, has (0/−1) at 3.72 eV. That puts (0/−1) 0.45 eV below HSE06's conduction-band bottom.", "These further numbers aren't settled. By DD-RSH-CAM's own states, at +1, 0, −1 and −2, (+1/0) lies 1.35 eV above the valence-band top, and (0/−1) lies 0.93 eV below the conduction-band bottom."]}, "run_times": {"this_property": ["Our DFT code, r²SCAN DFPT permittivity and Born charges with their ground state (38 atoms, 36 k-points, further k-points of its own for the field's response): 25 s on 16 vCPUs (Intel Xeon).", "Our DFT code, RPA@r²SCAN dielectric matrix at one q-point with its ground state (38 atoms, 2 k-points, 1,673 empty bands, 150 eV screening cutoff): 77 s on 16 vCPUs (Intel Xeon).", "Our DFT code, DD-RSH-CAM single point (38 atoms, 20 k-points): 2.4 min on 16 vCPUs (Intel Xeon).", "Our DFT code, DD-RSH-CAM's screened stand-in single point with band energies (38 atoms, 20 k-points, bands at 2 k-points): 3.7 min on 16 vCPUs (Intel Xeon).", "Our DFT code, r²SCAN single point, 2 runs (38 atoms): 7 s (36 k-points) and 11 s (108 k-points) on 16 vCPUs (AMD EPYC).", "Our DFT code, r²SCAN single point with band energies, 3 runs (38 atoms): from 8 s (36 k-points, bands at 38 k-points) to 16 s (36 k-points, bands at 87 k-points) on 16 vCPUs, summing to 35 s.", "Our DFT code, HSE06 single point with band energies (38 atoms, 20 k-points, bands at 2 k-points): 2.6 min on 16 vCPUs (Intel Xeon).", "Our DFT code, r²SCAN DFPT Γ-point phonons, permittivity and Born charges with their ground state (38 atoms, 36 k-points, further k-points of its own for the field's response): 2.1 min on 16 vCPUs (Intel Xeon).", "pydefect, finite-size charge corrections, 15 runs: 2 to 3 s each on 4 vCPUs, summing to 36 s.", "Its runs, timed or not, include those on the perfect crystal, and the semilocal search for the defect's structures."]}}